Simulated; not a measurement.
{"formula": "CuAlS2", "space_group": "I-42d", "property": "the elastic constants, and the bulk, shear and Young's moduli", "method": {"name": "small strains, starting from the crystal as relaxed in OFR2", "program": "VASP 6.6.1", "run_in": "OFR2", "as_run": ["VASP strained the relaxed crystal, in OFR2."], "in_general": "The cell is strained slightly along each independent direction, its atoms are relaxed, and the elastic constants are read from the stresses, in the ground state's own method and magnetic order. The moduli are Hill's means for a dense polycrystal at 0 K. They say how a perfect crystal gives at first, and nothing of when it yields or breaks. Our DFT code, VASP or ABINIT gives the forces and stresses, and our own scripts fit the constants to them. Outside our DFT code they also relax the atoms, and they correct VASP's stress for its cutoff."}, "notes": ["VASP strained the relaxed crystal, in OFR2."], "structure": {"cell": {"a": 5.27, "c": 10.453}, "sites": [["Cu", "4a", 0, 0, 0], ["Al", "4b", 0, 0, 0.5], ["S", "8d", 0.2542, 0.25, 0.125]], "relaxed_in": "OFR2", "starting_structure": "a measured one from the Crystallography Open Database"}, "values": {"bulk_modulus_in_GPa": 90, "shear_modulus_in_GPa": 36, "Young's_modulus_in_GPa": 95}, "notes_on_the_results": {"notes": ["Elastic constants in GPa (atoms relaxed under strains of about 1%, x along a and y in the plane of a and b): C₁₁ = 118, C₁₂ = 72.5, C₁₃ = 76.0, C₃₃ = 123, C₄₄ = 49.2, C₆₆ = 49.0.", "A polycrystal, by Hill's mean: bulk modulus 89.8 GPa, shear modulus 35.9 GPa, Young's modulus 95.2 GPa, Poisson's ratio 0.32."]}, "run_times": {"this_calculation": ["The learned potential PET-OMat, finite-difference Hessian to precondition DFT's relaxation, 4 runs (8 atoms): 10 to 14 s each on 4 vCPUs (AMD EPYC), summing to 46 s.", "VASP, OFR2 relaxation in a fixed cell for the elastic constants, 4 runs (8 atoms, 147 k-points): from 99 s (2 steps) to 2.3 min (3 steps) on 16 vCPUs, summing to 8.0 min.", "Together these used 2.2 vCPU-hours."]}}